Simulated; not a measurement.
{"material": "amorphous Si₄₀Hf₃₁Zr₂₉ oxide", "family": "amorphous high-κ oxides", "design": {"base": "Hf", "second": "Zr", "second_percent": 29, "third": "Si", "third_percent": 40, "fourth": null, "fourth_percent": 0, "nitrogen": 0}, "nominal_atomic_percent": {"Hf": 10.33, "O": 66.67, "Si": 13.33, "Zr": 9.67}, "method": "One cell of this glass, which learned potentials quenched from the melt and DFT then relaxed. One cell's values scatter about the glass's. Springs kept the hot anions from pairing. So fast a quench leaves more disorder than a real glass has, and the composition may really crystallise or unmix. VASP then calculated the cells in r²SCAN+rVV10 at one k-point, without spin. A cell counts as relaxed if no force is over 0.15 eV/Å. A learned potential proposes how the ions follow a strain or a field, and directions in which it slides are pinned. That can leave one cell's modulus a fifth too high. The moduli are Voigt's averages, an upper bound. Neighbours are counted within 1.32 times the cation's usual distance to its three nearest anions, and their means are over the cations. The mean bond length averages each kind of bond's median. The formation energy is from the elements' crystals and molecules, whose runs had their own cutoff and k-meshes, with no correction. The electrons' responses are plain r²SCAN's. The spectrum is of independent electrons on a finer mesh, with the empty bands raised by HSE06's shift. Tauc's line is fitted where α is 30,000 to 200,000 per cm, and no gap is given where it ends well below the cells' lowest transitions. The index is at 633 nm, from ε∞ in a finite field, with that spectrum's dispersion.", "check_against_measurements": {"summary": "Against measurements on dense films and bulk glasses of oxides and oxynitrides, this method's mean error, and its root-mean-square error in a change, were: density 1% low and 5% (45 cases); Young's modulus 18% low and 21% (29 cases); index 1% high and 3% (34 cases); dielectric constant κ 3% low and 37% (76 cases); Tauc gap 13% low and 23% (31 cases, and 1 with no value). Over amorphous materials of all sorts, they were 1% high and 2% for 50 bond lengths, and 1% high and 13% for 53 coordination numbers. No formation energy or thermal conductivity was compared.", "properties": {"density": {"bar": "met", "least_change_taken_as_resolved": "12%"}, "Young's modulus": {"bar": "missed, with an error in a change of 21% (23% among films), against a bar of 11% and 64% for predicting no change", "least_change_taken_as_resolved": "26%"}, "refractive index": {"bar": "missed, with an error in a change of 4.1% among films, against a bar of 3.5% and 19% for predicting no change", "least_change_taken_as_resolved": "7%"}, "dielectric constant κ": {"bar": "missed, with an error in a change of 37% (45% among films), against a bar of 15% and 90% for predicting no change", "least_change_taken_as_resolved": "57%"}, "Tauc gap": {"bar": "missed, with an error in a change of 23%, against a bar of 9% and 39% for predicting no change", "least_change_taken_as_resolved": "26%"}, "mean bond length": {"bar": "missed, with an error in a change of 2.7% among films, against a bar of 2% and 22% for predicting no change", "least_change_taken_as_resolved": "4%"}, "mean coordination number": {"bar": "missed, with an error in a change of 13% (15% among films), against a bar of 10% and 69% for predicting no change", "least_change_taken_as_resolved": "17%"}}}, "atoms_in_the_cell": {"Hf": 10, "O": 66, "Si": 13, "Zr": 10}, "density_g_per_cm3": 5.287, "youngs_modulus_gpa": 106.507, "mean_coordination": 5.273, "mean_bond_length_angstrom": 1.967, "formation_energy_ev_per_atom": -3.366, "bulk_modulus_gpa": 79.65, "shear_modulus_gpa": 41.698, "failures": [], "structure_from_the_learned_potential": {"cubic_cell_side_angstrom": 10.9, "positions_angstrom": {"Hf": [[5.783, 1.088, 8.911], [10.816, 2.611, 6.833], [8.468, 2.061, 4.107], [2.543, 0.872, 8.201], [9.948, 3.719, 1.308], [10.42, 10.214, 0.784], [7.748, 9.386, 9.257], [6.256, 6.463, 9.765], [4.773, 4.458, 7.522], [0.611, 5.611, 3.763]], "O": [[10.555, 1.875, 4.757], [8.418, 4.037, 4.243], [5.277, 6.582, 7.751], [2.055, 6.965, 0.405], [7.501, 8.032, 7.752], [3.97, 7.683, 3.523], [8.96, 8.542, 4.682], [7.983, 7.713, 10.439], [5.638, 2.139, 10.647], [0.635, 7.958, 9.218], [7.519, 1.498, 5.745], [0.593, 3.57, 2.686], [2.798, 2.498, 1.417], [5.572, 5.683, 2.969], [6.964, 0.939, 3.154], [0.407, 0.501, 2.236], [4.35, 2.563, 8.332], [6.256, 4.098, 6.436], [9.07, 3.618, 6.942], [6.903, 5.572, 0.683], [10.756, 4.105, 8.564], [2.017, 2.097, 6.505], [6.515, 3.29, 1.968], [9.853, 8.555, 1.667], [7.337, 2.265, 8.323], [5.779, 8.61, 9.473], [5.001, 0.219, 5.04], [0.919, 4.191, 5.415], [9.623, 1.094, 7.364], [2.552, 9.782, 2.621], [3.113, 9.376, 5.795], [3.2, 8.494, 9.544], [4.555, 0.715, 2.46], [2.548, 4.884, 2.974], [4.365, 4.672, 1.101], [1.262, 10.287, 8.123], [9.825, 9.868, 9.537], [6.19, 9.509, 3.355], [0.466, 7.399, 5.034], [8.506, 2.726, 10.715], [1.596, 7.107, 2.927], [2.667, 2.597, 4.074], [9.986, 5.606, 2.455], [5.565, 8.806, 6.099], [4.401, 10.019, 0.408], [3.091, 1.143, 10.086], [3.421, 4.355, 6.092], [7.561, 7.491, 2.572], [1.401, 9.633, 0.178], [9.365, 6.361, 6.124], [10.203, 8.77, 7.074], [4.399, 10.85, 7.604], [7.222, 10.777, 7.754], [0.365, 2.958, 0.086], [0.875, 1.958, 8.662], [0.833, 10.314, 4.653], [5.018, 4.82, 9.557], [2.329, 4.062, 9.583], [8.521, 10.682, 1.255], [7.564, 5.394, 8.667], [9.435, 5.158, 10.821], [6.664, 6.681, 5.552], [4.788, 7.333, 0.469], [8.973, 2.248, 2.168], [6.909, 0.055, 10.27], [9.316, 0.071, 3.839]], "Si": [[1.802, 8.201, 10.319], [9.935, 7.816, 5.758], [5.58, 0.157, 3.531], [8.025, 1.208, 7.218], [5.909, 4.723, 1.697], [2.348, 3.347, 5.489], [0.913, 3.341, 9.542], [6.253, 7.559, 6.887], [4.516, 8.683, 10.476], [10.886, 0.487, 3.866], [4.503, 10.051, 6.158], [0.053, 9.261, 8.409], [2.205, 3.298, 2.683]], "Zr": [[7.975, 4.943, 5.891], [2.999, 0.226, 1.295], [8.289, 9.449, 2.998], [7.286, 1.59, 0.97], [2.047, 8.759, 4.196], [8.778, 6.729, 1.102], [8.731, 3.944, 9.11], [3.34, 6.503, 1.906], [5.914, 7.451, 3.817], [3.932, 3.255, 10.506]]}}, "structure_relaxed_by_dft": {"cubic_cell_side_angstrom": 10.895, "positions_angstrom": {"Hf": [[5.782, 1.09, 8.901], [10.815, 2.621, 6.83], [8.489, 2.042, 4.095], [2.546, 0.892, 8.206], [9.928, 3.727, 1.307], [10.42, 10.205, 0.783], [7.745, 9.376, 9.264], [6.261, 6.456, 9.765], [4.756, 4.454, 7.542], [0.582, 5.609, 3.77]], "O": [[10.565, 1.868, 4.756], [8.449, 4.021, 4.246], [5.26, 6.575, 7.763], [2.034, 6.964, 0.397], [7.493, 8.009, 7.772], [3.963, 7.638, 3.515], [8.895, 8.567, 4.689], [7.989, 7.697, 10.428], [5.645, 2.151, 10.633], [0.641, 7.957, 9.183], [7.54, 1.489, 5.736], [0.566, 3.563, 2.692], [2.78, 2.504, 1.41], [5.624, 5.641, 3.024], [6.991, 0.871, 3.155], [0.456, 0.509, 2.217], [4.349, 2.548, 8.328], [6.245, 4.072, 6.465], [9.071, 3.62, 6.949], [6.893, 5.568, 0.701], [10.759, 4.149, 8.551], [2.027, 2.099, 6.501], [6.536, 3.266, 1.985], [9.85, 8.563, 1.692], [7.353, 2.252, 8.323], [5.787, 8.601, 9.487], [4.991, 0.228, 5.046], [0.922, 4.189, 5.412], [9.637, 1.095, 7.365], [2.576, 9.752, 2.614], [3.111, 9.353, 5.8], [3.209, 8.488, 9.533], [4.556, 0.746, 2.454], [2.524, 4.88, 2.974], [4.373, 4.663, 1.134], [1.251, 10.306, 8.115], [9.825, 9.859, 9.543], [6.13, 9.493, 3.345], [0.431, 7.416, 5.012], [8.517, 2.719, 10.708], [1.578, 7.09, 2.918], [2.654, 2.587, 4.065], [9.958, 5.603, 2.451], [5.568, 8.803, 6.108], [4.395, 10.023, 0.406], [3.092, 1.146, 10.091], [3.434, 4.354, 6.074], [7.522, 7.533, 2.543], [1.398, 9.627, 0.164], [9.34, 6.36, 6.095], [10.17, 8.783, 7.063], [4.397, 10.843, 7.608], [7.229, 10.756, 7.749], [0.384, 3.033, 0.079], [0.889, 1.999, 8.655], [0.858, 10.303, 4.643], [5.037, 4.804, 9.577], [2.37, 4.077, 9.539], [8.518, 10.67, 1.22], [7.552, 5.389, 8.646], [9.406, 5.165, 10.818], [6.653, 6.662, 5.569], [4.773, 7.327, 0.482], [8.983, 2.223, 2.158], [6.891, 0.049, 10.263], [9.355, 0.068, 3.792]], "Si": [[1.801, 8.197, 10.292], [9.895, 7.83, 5.744], [5.561, 0.154, 3.531], [8.035, 1.193, 7.215], [5.921, 4.707, 1.729], [2.354, 3.345, 5.483], [0.929, 3.395, 9.523], [6.245, 7.55, 6.895], [4.517, 8.68, 10.482], [0.027, 0.491, 3.852], [4.495, 10.042, 6.163], [0.047, 9.271, 8.392], [2.181, 3.296, 2.68]], "Zr": [[7.956, 4.922, 5.889], [2.985, 0.232, 1.299], [8.241, 9.491, 2.992], [7.29, 1.582, 0.957], [2.055, 8.734, 4.191], [8.768, 6.745, 1.118], [8.733, 3.955, 9.107], [3.32, 6.491, 1.893], [5.908, 7.435, 3.827], [3.936, 3.255, 10.526]]}}, "run_times": ["melt and quench on the learned potential PET-MAD-S 1.6 (with VASP's single points, to correct its pressure), 6 runs (96 to 102 atoms): 5,330 to 8,624 s each on 4 vCPUs (AMD EPYC).", "r²SCAN+rVV10 relaxation in VASP, 6 runs (96 to 102 atoms): 394 to 702 s each on 16 vCPUs (AMD EPYC).", "r²SCAN response to a field in VASP, 4 runs (96 to 99 atoms): 677 to 2,765 s each on 16 vCPUs (AMD EPYC, Intel Xeon).", "r²SCAN+rVV10 force constants in VASP, 4 runs (96 to 99 atoms): 573 to 814 s each on 16 vCPUs (AMD EPYC, Intel Xeon).", "r²SCAN+rVV10 elastic constants in VASP, 6 runs (96 to 102 atoms): 546 to 1,934 s each on 16 vCPUs (AMD EPYC, Intel Xeon).", "HSE06 levels in VASP, 4 runs (96 to 99 atoms): 173 to 276 s each on 16 vCPUs (AMD EPYC, Intel Xeon).", "r²SCAN optical spectrum in VASP, 4 runs (96 to 99 atoms): 380 to 894 s each on 16 vCPUs (AMD EPYC, Intel Xeon)."]}